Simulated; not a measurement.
{"formula": "Ti3PdAl2", "space_group": "Cmmm", "property": "magnetic ordering temperature, exchange couplings and magnons", "method": {"name": "r²SCAN linear response, with a classical Monte Carlo", "program": "The DFT code and UppASD 6.0.2"}, "notes": ["The spins are turned slightly, with all the electrons free to relax, and the energy is mapped on E = −Σ J e·e over pairs of unit vectors, so a positive J favours parallel spins.", "The Curie–Weiss temperature is much rougher than an ordering temperature, and can have the wrong sign where couplings compete.", "A coupling's neighbours are the number of such pairs that an atom of its first site has, on average.", "An element's sites are numbered as they come in the structure.", "The remaining notes are on the crystal's structure and ground state.", "r²SCAN can give a metal moments that are too large, or that the real one lacks, and can choose the wrong order."], "caution": "Some of these results are doubtful; see the notes after them.", "values": {"neel_temperature_K": 142, "mean_field_temperature_K": 301, "curie_weiss_temperature_K": 214, "model_keeps_the_order": true, "magnon_bandwidth_meV": 475, "fastest_magnon_speed_km_per_s": 18, "mean_spins_with_what_they_induce_μB": {"Ti1": 0.96, "Ti2": 0.92}, "chief_couplings": [{"pair": "Ti2–Ti2", "distance_Å": 2.73, "neighbours": 2, "spins": "parallel", "J_meV": 19.9}, {"pair": "Ti2–Ti2", "distance_Å": 3.84, "neighbours": 2, "spins": "parallel", "J_meV": -4.5}, {"pair": "Ti2–Ti2", "distance_Å": 4.01, "neighbours": 1, "spins": "parallel", "J_meV": -5.1}, {"pair": "Ti2–Ti2", "distance_Å": 5.55, "neighbours": 2, "spins": "parallel", "J_meV": -5.0}, {"pair": "Ti1–Ti2", "distance_Å": 2.78, "neighbours": 4, "spins": "parallel", "J_meV": 27.6}, {"pair": "Ti1–Ti2", "distance_Å": 3.94, "neighbours": 2, "spins": "parallel", "J_meV": -3.6}, {"pair": "Ti1–Ti2", "distance_Å": 5.02, "neighbours": 8, "spins": "opposed", "J_meV": -1.6}, {"pair": "Ti1–Ti2", "distance_Å": 5.5, "neighbours": 4, "spins": "parallel", "J_meV": -5.6}, {"pair": "Ti1–Ti1", "distance_Å": 3.84, "neighbours": 2, "spins": "parallel", "J_meV": -6.6}]}, "structure": {"cell": {"a": 3.843, "b": 11.884, "c": 4.189}, "sites": [["Ti", "2a", 0, 0, 0], ["Ti", "4i", 0, 0.3315, 0], ["Pd", "2c", 0.5, 0, 0.5], ["Al", "4j", 0, 0.1593, 0.5]], "relaxed_in": "r²SCAN", "starting_structure": "a calculated one from the Alexandria database"}, "ground_state": {"method": "r²SCAN", "program": "dft", "energy_above_hull_meV_per_atom": 1, "magnetic_order": "antiferromagnetic"}, "notes_on_the_results": {"notes": ["In this calculation it is a metal.", "All of one atom's couplings add up to: Ti1 +87.1, Ti2 +72.5 meV. In such a sum each counts as positive where it favours this order. The model fades them out between 12 and 24 Å, and each sum is of the faded ones, though the chief couplings are given whole. In the model, parallel spins lie 11 meV per spin above this order, with the structure held.", "In the model this order is stable against every small turn, so no spiral, canting or other order lies lower.", "Moments this small change their size as they turn, which the model leaves out, so the temperatures may be wrong by a factor of two or more. Couplings that oppose this order cancel 45% of those that favour it. The Monte Carlo's figure is sensitive to errors in that share.", "The magnons are from linear spin-wave theory without anisotropy. The long waves' speed in the slowest direction couldn't be settled. The higher magnons would be broadened by the electrons' spin flips. The model holds these small moments at a fixed size, so its magnons may be far off.", "The response is on a k-mesh of 648 points, with a smearing of 0.1 eV.", "A metal's distant couplings converge slowly. In our test on 142 metals of up to 16 atoms, by the force theorem, a k-mesh 1.5 times as fine, with the couplings faded out by 36 Å, changed the mean-field temperature by a median 1%. It changed those stiffnesses and magnon speeds that we would give as values by a median 3%, and one in ten by over 14%, and it reversed the order's stability against small turns in 9 of the metals."]}, "run_times": {"this_property": ["r²SCAN single point (12 atoms, 96 k-points, spin-polarised, light settings): 13 s on 4 vCPUs (AMD EPYC).", "r²SCAN single point with exchange couplings (12 atoms, 648 k-points, spin-polarised): 11 min on 16 vCPUs (Intel Xeon).", "UppASD, classical Heisenberg Monte Carlo temperature scan with the model's ground state and spin waves (6 spins and 5,490 couplings per cell, supercells of some thousands of spins): 7.7 min on 4 vCPUs (AMD EPYC).", "Together these used 3.3 vCPU-hours."]}}